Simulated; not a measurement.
{"formula": "Ru(TeO3)2", "space_group": "P2_1/c", "property": "effective masses", "method": {"name": "r²SCAN without spin–orbit coupling or phonons, as the bare bands' conductivity masses, averaged over each edge's carriers at 300 K", "program": "The DFT code and BoltzTraP2 26.3.1"}, "notes": ["A carrier's mass is the harmonic mean over directions.", "The distance to the next band is the least at one k-point, among the states within 0.1 eV of the edge.", "Spin–orbit coupling on its heavy atoms can change the masses markedly.", "The moments are held in their order, which a real crystal may have lost at 300 K. Another order, even of nearly the same energy, can halve or double a heavy mass.", "The remaining notes are on the crystal's structure and ground state.", "The magnetic orders were compared without spin–orbit coupling, which is strong on Ru, and can change which is lowest.", "r²SCAN can choose the wrong magnetic order, or give one to a crystal that really has none."], "caution": "Some of these results are doubtful; see the notes after them.", "values": {"electron_mass_mₑ": 15, "electron_masses_by_direction_mₑ": {"at 20° from the normal to the bc plane": 12, "along [10−1]": 17, "along b": 21}, "electron_density_of_states_mass_mₑ": 10, "effective_density_of_conduction_states_at_300_K_per_cm3": 8.2e+20, "distance_to_the_next_conduction_band_of_its_spin_eV": 0.0, "hole_mass_mₑ": 6.6, "hole_masses_by_direction_mₑ": {"along c": 3.8, "along b": 7.8, "normal to the bc plane": 16}, "hole_density_of_states_mass_mₑ": 7.4, "effective_density_of_valence_states_at_300_K_per_cm3": 5e+20, "distance_to_the_next_valence_band_of_its_spin_eV": 0.0}, "structure": {"cell": {"a": 5.402, "b": 7.105, "c": 9.17, "beta": 123.76}, "sites": [["Ru", "2a", 0, 0, 0], ["Te", "4e", 0.3122, 0.1585, 0.7903], ["O", "4e", 0.1869, 0.0881, 0.2468], ["O", "4e", 0.2757, 0.7145, 0.5845], ["O", "4e", 0.3067, 0.1516, -0.0032]], "relaxed_in": "r²SCAN", "starting_structure": "a calculated one from the Open Quantum Materials Database"}, "ground_state": {"method": "r²SCAN", "program": "dft", "energy_above_hull_meV_per_atom": 39, "magnetic_order": "antiferromagnetic"}, "notes_on_the_results": {"notes": ["The gap of these bands, 0.69 eV, is well under HSE06's, 2.09, so their edges may be other states than the real ones, or have other shapes.", "The magnetic cell is twice as large as the crystal's primitive cell. That folds the bands, so the next band can be the same one, brought from another wavevector.", "The remaining notes are on the crystal's structure and ground state.", "Without a U, the gap in r²SCAN of a compound with moments on an open d shell can be several times too narrow."], "on_the_method": {"known_error": "We have no test on magnets or on bands as narrow as its electrons' and holes', whose masses depend strongly on the functional, and whose real carriers often hop as small polarons."}}, "run_times": {"this_property": ["r²SCAN single point with band energies, 6 runs (36 atoms, 72 k-points, spin-polarised): from 27 s (bands at 1 k-point) to 3.4 min (bands at 320 k-points) on 16 vCPUs (AMD EPYC), summing to 11 min.", "BoltzTraP2, band interpolation and Boltzmann transport (36 atoms, 14 bands, 342 irreducible k-points): 3 s on 4 vCPUs (AMD EPYC).", "Together these used 2.8 vCPU-hours."]}}